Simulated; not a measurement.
{"material": "amorphous Ho₀.₆Al₀.₄O₁.₅ on GaN", "family": "amorphous insulators on GaN and silicon carbide", "design": {"channel": "GaN", "host": "Ho", "guest": "Al", "share": 0.4, "nitrogen": 0}, "what": "one cell of amorphous Ho₀.₆Al₀.₄O₁.₅", "formula": "Al17Ho25O63", "method": "Quenched from the melt with the learned potential PET-MAD, which also gave the vibrations, and relaxed with its cell in r²SCAN (our DFT code). The gap with vibrations is from one snapshot, so its difference from the gap at rest is noisy. A gap is at Γ. It passes over one filled level for every 20 anions, and up to as many empty ones that are spread over fewer than ten atoms. The optical permittivity is from r²SCAN in VASP.", "check_against_measurements": {"summary": "Barriers for holes were compared with 18 photoemission values from three groups, mostly of simple oxides on GaN. A change of insulator within one group's values was 0.63 eV off, against 1.03 eV for predicting no change, but among the metal oxides alone it was hardly better than predicting no change. Barriers for electrons failed the same check (1.6 eV off, no better than no change), and oxynitrides, the interface's own dipole and the other properties are unchecked.", "properties": {"barrier for holes": {"bar": "missed, with an error in a change of 0.63 eV, where 0.5 was allowed and predicting no change gives 1.03", "least_change_taken_as_resolved": "0.65 eV"}}, "failed": {"barrier for electrons": "an error in a change of 1.63 eV, against a bar of 0.50 and 1.60 for predicting no change"}}, "known_limit": "Against 12 measured cases on GaN and SiC, ten of this method's conduction edges were within about 0.8 eV, as often high as low. MgO's was about 3 eV too low, and that of an oxide of Al and Ti 1.5 eV too high. So a change in the barrier for electrons between insulators was no better than predicting none. Where our DFT code holds a lanthanide's 4f shell in the core, it uses pslibrary's PAW files with an added f projector. That projector was set by agreement with VASP, so a repeat in VASP isn't wholly independent.", "caveats": ["The learned potential treated Ho as Y. DFT has Ho with its 4f shell in the core, so the edges leave out any 4f levels.", "By our own rule, a cell is partly crystallised if its cations' strongest Bragg peak is over half a perfect crystal's. Glassy ones have 0.15 to 0.4 of it, and some lie between.", "The hybrid's gaps of these glasses can miss those of real films by about 2 eV either way. Silica's is 9.9 eV against a measured 8.9 (Afanas'ev and Stesmans, 2000), and MgO's barriers on GaN are 2.3 eV for holes and 0.1 for electrons, against a measured 1.2 and 2.8 (Supardan and colleagues, 2019)."], "quench_ps": 13.8, "partly_crystallised": false, "density_g_cm3": 6.415, "optical_permittivity_zz": 3.257, "gap_ev": {"r2scan": 4.236, "hse06": 5.249, "dielectric_dependent_pbe0": 6.514, "dielectric_dependent_pbe0_with_vibrations": 6.309}, "cations": {"Al": {"anions_around": 4.235, "median_bond_angstrom": 1.774}, "Ho": {"anions_around": 6.48, "median_bond_angstrom": 2.289}}, "largest_force_left_ev_angstrom": 0.01, "structure_from_learned_potential": {"lattice_angstrom": [[11.405, 0.0, 0.0], [0.0, 11.405, 0.0], [0.0, 0.0, 11.405]], "sites_fractional": [["O", 0.9145, 0.9328, 0.9443], ["O", 0.9931, 0.7347, 0.6157], ["O", 0.6144, 0.1321, 0.5998], ["O", 0.2689, 0.4837, 0.0715], ["O", 0.327, 0.7473, 0.021], ["O", 0.313, 0.976, 0.9261], ["Ho", 0.3803, 0.7796, 0.837], ["Ho", 0.6841, 0.6247, 0.2649], ["Ho", 0.9115, 0.2875, 0.3015], ["O", 0.8388, 0.6163, 0.3928], ["Ho", 0.7972, 0.277, 0.7922], ["O", 0.551, 0.5491, 0.5974], ["O", 0.5615, 0.1849, 0.3673], ["Ho", 0.1435, 0.2021, 0.6937], ["Ho", 0.3277, 0.9971, 0.5547], ["O", 0.0309, 0.0261, 0.7573], ["Al", 0.8855, 0.9841, 0.8006], ["Ho", 0.3088, 0.457, 0.875], ["O", 0.6779, 0.3523, 0.6759], ["O", 0.7246, 0.0165, 0.1615], ["Al", 0.1721, 0.1975, 0.4215], ["Al", 0.4529, 0.7977, 0.0951], ["Ho", 0.9113, 0.6388, 0.7678], ["O", 0.8895, 0.4557, 0.8631], ["O", 0.1025, 0.2614, 0.3008], ["O", 0.442, 0.7127, 0.4552], ["Al", 0.0296, 0.411, 0.8121], ["O", 0.3022, 0.5381, 0.5243], ["O", 0.5384, 0.673, 0.1398], ["O", 0.3201, 0.1203, 0.7061], ["Al", 0.029, 0.8496, 0.2794], ["O", 0.8359, 0.6686, 0.1367], ["O", 0.295, 0.3508, 0.7165], ["O", 0.1998, 0.829, 0.7495], ["Ho", 0.044, 0.9207, 0.5844], ["O", 0.134, 0.3579, 0.9089], ["Al", 0.5542, 0.8127, 0.4623], ["O", 0.0442, 0.6973, 0.2754], ["O", 0.4294, 0.3353, 0.5236], ["Al", 0.4276, 0.2506, 0.3957], ["O", 0.6746, 0.5096, 0.0029], ["O", 0.2123, 0.844, 0.5125], ["O", 0.5644, 0.6969, 0.8088], ["Ho", 0.6562, 0.6951, 0.9718], ["Ho", 0.628, 0.0766, 0.999], ["Al", 0.909, 0.7902, 0.0404], ["Al", 0.393, 0.0386, 0.8126], ["O", 0.2827, 0.2144, 0.0915], ["O", 0.0759, 0.5386, 0.7408], ["O", 0.1681, 0.9081, 0.2499], ["Ho", 0.3048, 0.8037, 0.3454], ["O", 0.6319, 0.799, 0.5948], ["Al", 0.8295, 0.9797, 0.2953], ["Ho", 0.4963, 0.2743, 0.704], ["O", 0.4914, 0.3904, 0.8546], ["O", 0.7255, 0.0232, 0.4047], ["O", 0.767, 0.0794, 0.8297], ["O", 0.8175, 0.4585, 0.2457], ["O", 0.445, 0.9261, 0.7147], ["O", 0.9149, 0.1042, 0.2735], ["O", 0.0237, 0.5041, 0.1516], ["O", 0.3137, 0.6164, 0.7775], ["Ho", 0.1676, 0.6456, 0.1179], ["Al", 0.4514, 0.5634, 0.4828], ["O", 0.1319, 0.0864, 0.5299], ["O", 0.8299, 0.7289, 0.9139], ["O", 0.9391, 0.2755, 0.0983], ["O", 0.8347, 0.9123, 0.6731], ["Ho", 0.7083, 0.4543, 0.5194], ["O", 0.6995, 0.2728, 0.9642], ["Al", 0.9294, 0.5918, 0.2532], ["Ho", 0.8208, 0.7666, 0.5094], ["O", 0.5515, 0.5164, 0.3667], ["Ho", 0.1196, 0.9119, 0.9029], ["O", 0.552, 0.869, 0.9947], ["O", 0.4148, 0.8954, 0.2066], ["O", 0.667, 0.7934, 0.3591], ["Ho", 0.2763, 0.026, 0.1184], ["Ho", 0.4182, 0.5114, 0.2007], ["O", 0.383, 0.3322, 0.2757], ["O", 0.7776, 0.2824, 0.4504], ["Al", 0.2904, 0.3933, 0.5701], ["O", 0.3181, 0.1403, 0.407], ["Ho", 0.5642, 0.0109, 0.2788], ["O", 0.1075, 0.0488, 0.0397], ["O", 0.4993, 0.3698, 0.0883], ["O", 0.056, 0.7553, 0.0031], ["O", 0.4695, 0.9379, 0.44], ["O", 0.5251, 0.1122, 0.8365], ["Ho", 0.6384, 0.9794, 0.6981], ["Al", 0.682, 0.1608, 0.4631], ["Ho", 0.1355, 0.3348, 0.1072], ["Al", 0.6192, 0.6612, 0.6738], ["O", 0.9173, 0.8896, 0.1755], ["Al", 0.4188, 0.2549, 0.1441], ["Ho", 0.1872, 0.6672, 0.6406], ["O", 0.4891, 0.1175, 0.1299], ["O", 0.2978, 0.6428, 0.2581], ["O", 0.9359, 0.8928, 0.4023], ["Ho", 0.9323, 0.0786, 0.085], ["Al", 0.5915, 0.3857, 0.9698], ["O", 0.7666, 0.6135, 0.6441], ["Ho", 0.8502, 0.4455, 0.0546], ["O", 0.9788, 0.2903, 0.7294], ["O", 0.1711, 0.3101, 0.5277]]}, "structure_after_r2scan": {"lattice_angstrom": [[11.324, -0.148, 0.391], [-0.148, 11.286, 0.481], [0.391, 0.481, 11.358]], "sites_fractional": [["O", 0.9046, 0.9325, 0.953], ["O", 0.0014, 0.7291, 0.6193], ["O", 0.5892, 0.1043, 0.6036], ["O", 0.2517, 0.4942, 0.0798], ["O", 0.3575, 0.7238, 0.034], ["O", 0.3047, 0.9597, 0.9382], ["Ho", 0.3685, 0.7664, 0.8437], ["Ho", 0.6692, 0.6557, 0.2761], ["Ho", 0.9107, 0.2596, 0.3079], ["O", 0.813, 0.5897, 0.4112], ["Ho", 0.7956, 0.288, 0.7838], ["O", 0.5754, 0.5582, 0.5712], ["O", 0.5808, 0.2167, 0.3672], ["Ho", 0.1459, 0.201, 0.686], ["Ho", 0.3371, 0.9995, 0.5589], ["O", 0.0307, 0.0257, 0.7534], ["Al", 0.8812, 0.988, 0.8051], ["Ho", 0.3187, 0.4425, 0.8813], ["O", 0.6829, 0.3365, 0.6499], ["O", 0.6984, 0.0106, 0.1606], ["Al", 0.1916, 0.205, 0.4184], ["Al", 0.4673, 0.8199, 0.0809], ["Ho", 0.9186, 0.6343, 0.7815], ["O", 0.8914, 0.4475, 0.879], ["O", 0.1013, 0.2491, 0.3069], ["O", 0.505, 0.7244, 0.3998], ["Al", 0.0338, 0.403, 0.8246], ["O", 0.3234, 0.5594, 0.5266], ["O", 0.5583, 0.7012, 0.133], ["O", 0.3114, 0.1124, 0.7118], ["Al", 0.0213, 0.8414, 0.2889], ["O", 0.8303, 0.6537, 0.1538], ["O", 0.2956, 0.3496, 0.718], ["O", 0.1934, 0.8189, 0.7626], ["Ho", 0.0467, 0.9182, 0.5847], ["O", 0.1372, 0.3575, 0.9213], ["Al", 0.5918, 0.8501, 0.4464], ["O", 0.0217, 0.6843, 0.2942], ["O", 0.442, 0.3478, 0.519], ["Al", 0.4427, 0.2796, 0.3866], ["O", 0.6632, 0.5103, 0.0076], ["O", 0.2284, 0.8445, 0.5174], ["O", 0.5564, 0.7003, 0.8031], ["Ho", 0.6572, 0.6976, 0.9557], ["Ho", 0.6229, 0.0854, 0.9873], ["Al", 0.9071, 0.7836, 0.0551], ["Al", 0.3875, 0.0311, 0.8163], ["O", 0.2659, 0.2165, 0.1045], ["O", 0.0779, 0.5325, 0.7388], ["O", 0.1705, 0.8869, 0.2485], ["Ho", 0.3226, 0.8051, 0.3474], ["O", 0.6394, 0.8037, 0.5868], ["Al", 0.79, 0.9545, 0.2866], ["Ho", 0.5002, 0.2703, 0.6977], ["O", 0.5097, 0.4031, 0.8201], ["O", 0.6832, 0.0056, 0.4052], ["O", 0.7656, 0.0884, 0.8284], ["O", 0.8082, 0.4305, 0.2737], ["O", 0.4379, 0.9209, 0.7218], ["O", 0.8858, 0.0818, 0.2722], ["O", 0.012, 0.4992, 0.1673], ["O", 0.314, 0.6073, 0.7821], ["Ho", 0.16, 0.6466, 0.1448], ["Al", 0.4725, 0.5779, 0.4648], ["O", 0.1489, 0.0874, 0.5306], ["O", 0.8427, 0.7171, 0.9318], ["O", 0.9276, 0.2743, 0.1052], ["O", 0.8314, 0.9078, 0.6916], ["Ho", 0.6983, 0.4223, 0.4663], ["O", 0.6864, 0.2788, 0.9543], ["Al", 0.9111, 0.5717, 0.2718], ["Ho", 0.837, 0.7418, 0.518], ["O", 0.5497, 0.5073, 0.3466], ["Ho", 0.112, 0.9178, 0.9032], ["O", 0.565, 0.886, 0.9602], ["O", 0.4187, 0.9137, 0.1884], ["O", 0.7231, 0.8128, 0.3532], ["Ho", 0.2592, 0.0265, 0.115], ["Ho", 0.4176, 0.5387, 0.1703], ["O", 0.3933, 0.3521, 0.2601], ["O", 0.7914, 0.2429, 0.4632], ["Al", 0.3035, 0.4064, 0.5705], ["O", 0.3418, 0.1528, 0.3983], ["Ho", 0.5383, 0.0522, 0.2732], ["O", 0.0966, 0.0494, 0.0378], ["O", 0.4524, 0.3955, 0.0367], ["O", 0.0609, 0.7625, 0.0245], ["O", 0.4618, 0.9354, 0.4278], ["O", 0.511, 0.1163, 0.8402], ["Ho", 0.6339, 0.955, 0.7179], ["Al", 0.6726, 0.1424, 0.4711], ["Ho", 0.1233, 0.3426, 0.1134], ["Al", 0.6198, 0.6557, 0.6707], ["O", 0.9083, 0.8808, 0.185], ["Al", 0.4008, 0.2747, 0.132], ["Ho", 0.1944, 0.6689, 0.6476], ["O", 0.4901, 0.1527, 0.1164], ["O", 0.3, 0.6409, 0.2717], ["O", 0.955, 0.8847, 0.4239], ["Ho", 0.9192, 0.0775, 0.0843], ["Al", 0.585, 0.3955, 0.9485], ["O", 0.7699, 0.6265, 0.6828], ["Ho", 0.8361, 0.446, 0.0716], ["O", 0.9861, 0.2857, 0.7455], ["O", 0.1941, 0.3185, 0.5168]]}, "run_times": ["r²SCAN and HSE06 on the channel's crystal in our DFT code (4 atoms): 11 s on 16 vCPUs (Intel Xeon).", "melt, quench and vibrations of the glass with PET-MAD, 6 runs (105 atoms): 2,509 to 5,559 s each on 4 vCPUs (AMD EPYC).", "r²SCAN relaxation of the glass in our DFT code, 6 runs (105 atoms): 148 to 268 s each on 16 vCPUs (AMD EPYC, Intel Xeon).", "levels of the glass in our DFT code, once with HSE06 and twice with dielectric-dependent PBE0, 6 runs (105 atoms): 164 to 646 s each on 16 vCPUs (AMD EPYC, Intel Xeon).", "melt and quench of the insulator on the channel with PET-MAD, 10 runs (287 atoms): 1,121 to 1,244 s each on 16 vCPUs (AMD EPYC).", "r²SCAN relaxation of the stack in our DFT code, 10 runs (377 atoms): 334 to 867 s each on 16 vCPUs (AMD EPYC, Intel Xeon)."]}